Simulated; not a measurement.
{"formula": "BiOCl", "space_group": "P4/nmm", "property": "point defect", "of": {"defect": "Pb on Bi's site"}, "method": {"name": "HSE06 supercell at one k-point, with the atoms held where r²SCAN+rVV10 left them after a search in PBEsol, and corrected for its size", "program": "VASP 6.6.1, with our DFT code for the band gap and the permittivities, and pydefect 0.10.1 for the correction", "known_error": "Only two deep acceptors' levels were checked, which were 0.06 and 0.13 eV deeper than measured; it binds localised holes less deeply than our study in r²SCAN, by up to 2 eV in the widest gaps."}, "notes": ["Charges from +1 to −1 were calculated, in a supercell of 48 atoms whose images lie 10.7 Å apart. There, at one mean-value k-point, away from Γ, VASP relaxed eight defect structures with PBEsol, and then, with r²SCAN+rVV10, the best at each charge that the defect held. A relaxation stops, often at its first step in the second functional, once it is predicted to gain under 4 meV more in the first or 8 meV in the second, and that gain is counted. One that runs out of steps may have up to 50 meV left. The size correction (after Kumagai and Oba) uses a static permittivity of 12 to 59 by axis.", "Spin–orbit coupling is left out, and could move a level in the 6p shell of Pb by half an eV or more, though hardly one in its 6s shell.", "Only the nearest neighbours are listed, so longer bonds may be left out.", "In such a compound of Bi, HSE06's gap may be too wide as well as too narrow, and the levels' depths err with it.", "The remaining notes are on the crystal's structure and ground state.", "Without spin–orbit coupling, a wide gap in r²SCAN+rVV10 of an oxide of Bi is typically within about 10% of the measured edge of absorption.", "With spin–orbit coupling a gap in r²SCAN+rVV10 is usually too narrow, so it needn't be nearer the real one than the gap without."], "structure": {"origin_choice": 2, "cell": {"a": 3.887, "c": 7.377}, "sites": [["Bi", "2c", 0.25, 0.25, 0.17], ["O", "2a", 0.75, 0.25, 0], ["Cl", "2c", 0.25, 0.25, 0.6492]], "relaxed_in": "r²SCAN+rVV10", "starting_structure": "a measured one from the Crystallography Open Database"}, "values": {"host_band_gap_eV": 3.58, "stable_charges": [1, -1], "further_charges_may_be_stable": true, "transition_levels": [{"charges": "+1/-1", "above_valence_band_eV": 0.83, "below_conduction_band_eV": 2.75}]}, "ground_state": {"method": "r²SCAN+rVV10", "program": "our DFT code", "energy_above_hull_meV_per_atom": 0, "magnetic_order": "none"}, "notes_on_the_results": {"notes": ["VASP then ran HSE06 on four of the defect's structures and on the perfect cell, with the atoms held. Those are the states that were stable in r²SCAN or might become so, and the hybrid hasn't tested any other charge. The valence-band top is the perfect cell's highest level, moved by r²SCAN's step from its k-point to the true top, and the gap of 3.6 eV is HSE06's by our DFT code. These values leave out spin–orbit coupling, which narrows the ground state's gap by 0.33 eV.", "As the Fermi level rises through the gap, the defect's charge goes from +1 to −1. (+1/−1) lies 0.83 eV above the valence-band top and 2.75 eV below the conduction-band bottom. It takes more than one electron at once, but there the charge 0 lies 0.09 eV higher, so near that a negative U isn't shown.", "Counting from the valence-band top, the study from r²SCAN+rVV10's energies, in the same gap, has (+1/0) at 0.79 eV; (0/−1) at 0.93 eV. That study's energy at a charge of 0 isn't plain r²SCAN's, whose self-interaction tends to spread a carrier. The trapped hole's energy is taken from its orbital, as calculated in the same structure without that carrier.", "At a charge of −1, it has 4 O at 2.48 Å and 5 Cl at 3.06 to 3.36 Å, where Bi had 4 O at 2.31 Å and 5 Cl at 3.05 to 3.54 Å. At a charge of +1, it has 4 O at 2.25 Å and 4 Cl at 2.79 to 2.92 Å, where Bi had 4 O at 2.31 Å and 4 Cl at 3.05 Å.", "With self-interaction taken out, the study in r²SCAN traps a hole 0.93 eV from the valence-band top, at a charge of 0. Methods can differ by half an eV or more on such a carrier, even on one structure."]}, "run_times": {"this_property": ["Our DFT code, r²SCAN single point, 2 runs (6 atoms): 3 s (72 k-points) and 6 s (384 k-points) on 4 vCPUs (AMD EPYC).", "Our DFT code, r²SCAN single point with band energies, 4 runs (6 atoms, 72 k-points): from 4 s (bands at 10 k-points) to 7 s (bands at 51 k-points) on 4 vCPUs (AMD EPYC), summing to 22 s.", "Our DFT code, HSE06 single point with band energies (6 atoms, 75 k-points, bands at 4 k-points): 16 s on 16 vCPUs (AMD EPYC).", "Our DFT code, r²SCAN single point with band energies (6 atoms, 216 k-points, bands at 4 k-points): 6 s on 4 vCPUs (AMD EPYC).", "Our DFT code, r²SCAN DFPT Γ-point phonons, permittivity and Born charges with their ground state (6 atoms, 72 k-points, further k-points of its own for the field's response): 26 s on 4 vCPUs (AMD EPYC).", "Our DFT code, r²SCAN DFPT Γ-point phonons with their ground state (6 atoms, 300 k-points): 18 s on 16 vCPUs (AMD EPYC).", "pydefect, finite-size charge corrections, 16 runs: 2 to 3 s each on 4 vCPUs (AMD EPYC), summing to 35 s.", "Its runs, timed or not, include those on the perfect crystal, and the semilocal search for the defect's structures."]}}